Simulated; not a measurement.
{"formula": "RbGd2AgS4", "space_group": "Cmcm", "property": "band gap", "method": {"name": "HSE06, without phonons or spin–orbit coupling", "program": "dft", "known_error": "In our tests on 80 compounds of Cu or Ag, HSE06 missed the measured gap by 0.35 eV on average, and was usually too narrow."}, "notes": ["HSE06 with spin–orbit coupling isn't set up here for magnets.", "Coordinates of k are in the reciprocal axes of the conventional cell.", "The remaining notes are on the crystal's structure and ground state.", "r²SCAN+rVV10 can choose the wrong magnetic order, or give one to a crystal that really has none."], "structure": {"cell": {"a": 4.083, "b": 13.677, "c": 14.185}, "sites": [["Rb", "4c", 0, 0.1149, 0.25], ["Ag", "4c", 0, 0.8352, 0.25], ["Gd", "8f", 0, 0.368, 0.0642], ["S", "4a", 0, 0, 0], ["S", "4c", 0, 0.4387, 0.25], ["S", "8f", 0, 0.2627, 0.6018]], "relaxed_in": "r²SCAN+rVV10", "starting_structure": "a calculated one, made by putting other elements into a structure from the Materials Project or the Crystallography Open Database and relaxing it with the learned potential PET-OMat"}, "values": {"band_gap_eV": 2.24, "gap_type": "indirect", "valence_top_at": "Γ", "conduction_bottom_at": "zone-boundary point k = (0, 1, 0)", "least_direct_gap_eV": 2.36, "least_direct_gap_at": "zone-boundary point k = (0, 1, 0)", "band_gap_with_spin_orbit_eV": null}, "ground_state": {"method": "r²SCAN+rVV10", "program": "dft", "energy_above_hull_meV_per_atom": 13, "band_gap_eV": 1.66, "magnetic_order": "antiferromagnetic"}, "run_times": {"this_property": ["HSE06 single point with band energies (16 atoms, 24 k-points, bands at 2 k-points, spin-polarised): 2.1 min on 16 vCPUs (Intel Xeon)."]}}